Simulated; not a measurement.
{"formula": "SrGeTeO6", "space_group": "P312", "property": "piezoelectric response", "method": {"name": "r²SCAN, from the Berry phases and stresses of strained cells, the Born charges and the vibrations at Γ, at 0 K", "program": "dft", "known_error": "In our tests of r²SCAN on three crystals like wurtzite, d₃₃ was 2 to 20% from the measured one, and a soft crystal's coefficients, or those whose electrons' and atoms' parts largely cancel, can be much further off."}, "notes": ["The coefficients are the independent ones of one domain, in Voigt's notation, with x along a and y in the plane of a and b. e is for a held strain, and d for a free crystal.", "The values leave out spin–orbit coupling.", "The remaining notes are on the crystal's structure and ground state.", "The gap in r²SCAN is typically 20 to 30% too narrow, by our tests."], "caution": "Some of these results are doubtful; see the notes after them.", "values": {"largest_longitudinal_e_C_per_m2": 0.07, "largest_longitudinal_d_pC_per_N": 0.8, "largest_shear_d_pC_per_N": 2.5, "size_of_hydrostatic_d_pC_per_N": 0.0, "largest_longitudinal_g_mV_m_per_N": 8.6, "largest_thickness_coupling_k2_percent": 0.0, "largest_shear_thickness_coupling_k2_percent": 0.2, "largest_clamped_film_e31f_C_per_m2": 0.15, "largest_harvesting_figure_GPa": 0.2, "e_C_per_m2": {"e14": -0.07, "e22": -0.07}, "d_pC_per_N": {"d14": -2.2, "d22": -0.8}, "elastic_constants_GPa": {"C11": 260, "C12": 111, "C13": 55.9, "C33": 129, "C44": 45.1, "C15": -19.9}}, "structure": {"cell": {"a": 5.079, "c": 5.44}, "sites": [["Sr", "1a", 0, 0, 0], ["Ge", "1d", "1/3", "2/3", 0.5], ["Te", "1f", "2/3", "1/3", 0.5], ["O", "6l", 0.004, 0.3823, 0.6977]], "relaxed_in": "r²SCAN", "starting_structure": "a measured one from the Crystallography Open Database"}, "ground_state": {"method": "r²SCAN", "program": "dft", "energy_above_hull_meV_per_atom": 0, "magnetic_order": "none"}, "notes_on_the_results": {"notes": ["The longitudinal e is largest in size along the lattice's [1 −1 0], at −0.07 C/m². Of that, +0.02 comes from the electrons with the atoms held, and −0.09 from the atoms' shifts, to which the vibration at 459 cm⁻¹ (94% O, by kinetic energy) gives −0.17.", "A plate's most nearly longitudinal thickness vibration has a coupling k² of under 0.1%, however the plate is cut. A shear thickness vibration's k² is up to 0.2%, with the normal along (x, y, z) = (−0.80, 0.00, 0.60).", "In a film that its substrate holds in the plane, the transverse coefficient e₃₁,f, which is the charge on its faces for a stretch in the plane, is up to 0.15 C/m² in size, with the film's normal along the lattice's [1 −1 0]. The harvesting figure e₃₁,f²/ε is up to 0.2 GPa, with the normal along the lattice's [1 −1 0], where the film's relative permittivity is 10.1.", "In size, the largest longitudinal d is 0.8 pC/N, along the lattice's [1 −1 0]. The largest voltage coefficient g of a plate with electrodes on its faces, which is d over the free crystal's permittivity, both along its normal, is 8.6 mV m/N, along the lattice's [1 −1 0]. The largest shear coefficient of any cut is 2.5 pC/N in size, with the field along (x, y, z) = (0.95, 0.00, 0.30), and the shear in the plane normal to the field. The crystal isn't polar, so an equal pressure on all sides gives no polarisation.", "No total e here reaches 0.1 C/m², and two programs' values can differ by 0.02 C/m², so e and the figures that follow from it are rough."]}, "run_times": {"this_property": ["r²SCAN DFPT Γ-point phonons, permittivity and Born charges with their ground state (9 atoms, 81 k-points, 160-point k-mesh for the field's response in a reduced basis): 4.3 min on 16 vCPUs (Intel Xeon).", "r²SCAN single point with Berry-phase polarisation, 5 runs (9 atoms, 5×5×5 k-mesh): 8 to 15 s each on 4 vCPUs (AMD EPYC), summing to 64 s.", "Together these used 73 vCPU-minutes."]}}